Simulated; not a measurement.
{"formula": "Hg3(BO3)2", "space_group": "R-3c", "property": "band gap", "method": {"name": "HSE06, without phonons or spin–orbit coupling, but for the values that name the coupling", "program": "dft", "known_error": "In our tests on 150 semiconductors to which it gave 1 to 4 eV, HSE06 missed the measured gap by 0.3 eV on average, and was up to about 1 eV too narrow in ionic ones."}, "notes": ["HSE06's band edges were sought on its k-mesh, at points where the ground state's bands lie at or near their edges, and where its own levels pointed to a narrower gap. So a place that symmetry doesn't fix is usually taken from those bands, and is only rough.", "The change that spin–orbit coupling makes to the gap is from HSE06 made self-consistent with it.", "Coordinates of k are in the reciprocal axes of the conventional cell."], "caution": "The crystal's structure or ground state is in some doubt; see the notes after the results.", "values": {"band_gap_eV": 3.89, "gap_type": "indirect", "valence_top_at": "near k = (0, 0.25, 0.5)", "conduction_bottom_at": "Γ", "least_direct_gap_eV": 4.04, "least_direct_gap_at": "Γ", "band_gap_with_spin_orbit_eV": 3.92, "least_direct_gap_with_spin_orbit_eV": 4.04}, "structure": {"cell": {"a": 8.983, "c": 12.519}, "sites": [["Hg", "18e", 0.358, 0, 0.25], ["B", "12c", 0, 0, 0.1149], ["O", "36f", 0.0768, 0.1761, 0.3855]], "relaxed_in": "r²SCAN+rVV10", "starting_structure": "a measured one from the Crystallography Open Database"}, "ground_state": {"method": "r²SCAN+rVV10", "program": "dft", "energy_above_hull_meV_per_atom": 0, "band_gap_eV": 2.93, "band_gap_with_spin_orbit_eV": 2.95, "magnetic_order": "none"}, "notes_on_the_results": {"notes": ["The remaining notes are on the crystal's structure and ground state.", "Learned potentials relaxed some other structures of this formula and put them higher, and DFT didn't calculate them, so one may still be lower."]}, "run_times": {"this_property": ["HSE06 single point with band energies, 2 runs (22 atoms, bands at 1 k-point): 28 s (32 k-points) and 29 s (3×3×3 k-mesh) on 16 vCPUs (AMD EPYC).", "HSE06+SOC single point with band energies (22 atoms, 3×3×3 k-mesh, bands at 1 k-point): 3.7 min on 16 vCPUs (AMD EPYC).", "Together these used 74 vCPU-minutes."]}}